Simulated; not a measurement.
{"formula": "YSc5Ga3", "space_group": "P6_3/mcm", "property": "magnetic ordering temperature, exchange couplings and magnons", "method": {"name": "r²SCAN linear response, with a classical Monte Carlo", "program": "The DFT code and UppASD 6.0.2"}, "notes": ["The spins are turned slightly, with all the electrons free to relax, and the energy is mapped on E = −Σ J e·e over pairs of unit vectors, so a positive J favours parallel spins.", "The Curie–Weiss temperature is much rougher than an ordering temperature, and can have the wrong sign where couplings compete.", "A coupling's neighbours are the number of such pairs that an atom of its first site has, on average.", "An element's sites are numbered as they come in the structure."], "caution": "The crystal's structure or ground state is in some doubt; see the notes after the results.", "structure": {"cell": {"a": 8.398, "c": 6.261}, "sites": [["Y", "2b", 0, 0, 0], ["Sc", "4d", "1/3", "2/3", 0], ["Sc", "6g", 0.3401, 0, 0.25], ["Ga", "6g", 0.6668, 0, 0.25]], "relaxed_in": "r²SCAN", "starting_structure": "a calculated one from the Alexandria database"}, "values": {"curie_temperature_K": 153, "mean_field_temperature_K": 226, "curie_weiss_temperature_K": 226, "model_keeps_the_order": true, "magnon_bandwidth_meV": 173, "spin_wave_stiffness_meV_Å2": 309, "exchange_stiffness_pJ_per_m": 1.7, "mean_spins_with_what_they_induce_μB": {"Sc1": 1.29}, "chief_couplings": [{"pair": "Sc1–Sc1", "distance_Å": 3.13, "neighbours": 2, "J_meV": 19.0}, {"pair": "Sc1–Sc1", "distance_Å": 4.85, "neighbours": 3, "J_meV": 4.8}, {"pair": "Sc1–Sc1", "distance_Å": 5.77, "neighbours": 6, "J_meV": 1.2}, {"pair": "Sc1–Sc1", "distance_Å": 6.26, "neighbours": 2, "J_meV": -5.6}, {"pair": "Sc1–Sc1", "distance_Å": 7.92, "neighbours": 6, "J_meV": -0.5}, {"pair": "Sc1–Sc1", "distance_Å": 8.4, "neighbours": 6, "J_meV": 1.3}, {"pair": "Sc1–Sc1", "distance_Å": 9.39, "neighbours": 2, "J_meV": 1.4}]}, "ground_state": {"method": "r²SCAN", "program": "dft", "energy_above_hull_meV_per_atom": 44, "magnetic_order": "ferromagnetic"}, "notes_on_the_results": {"notes": ["In this calculation it is a metal. The moments on Y (0.41 μB) and Sc2 (0.37 μB) count as induced, and not as spins. Induced moments are by Hirshfeld's partitioning.", "All of one atom's couplings add up to: Sc1 +58.5 meV. The model fades them out between 12 and 24 Å, and each sum is of the faded ones, though the chief couplings are given whole.", "In the model this order is stable against every small turn, so no spiral, canting or other order lies lower.", "The magnons are from linear spin-wave theory without anisotropy. Their stiffness is the geometric mean of three principal values that run from 140 to 460 meV Å². The higher magnons would be broadened by the electrons' spin flips.", "The response is on a k-mesh of 288 points, with a smearing of 0.1 eV.", "A metal's distant couplings converge slowly. In our test on 142 metals of up to 16 atoms, by the force theorem, a k-mesh 1.5 times as fine, with the couplings faded out by 36 Å, changed the mean-field temperature by a median 1%. It changed those stiffnesses and magnon speeds that we would give as values by a median 3%, and one in ten by over 14%, and it reversed the order's stability against small turns in 9 of the metals.", "The remaining notes are on the crystal's structure and ground state.", "DFT often gives a metal weak moments that the real one lacks, so this one's may not be real."]}, "run_times": {"this_property": ["r²SCAN single point (18 atoms, 80 k-points, spin-polarised, light settings): 22 s on 4 vCPUs (Intel Xeon).", "r²SCAN single point with exchange couplings (18 atoms, 288 k-points, spin-polarised): 20 min on 16 vCPUs (Intel Xeon).", "UppASD, classical Heisenberg Monte Carlo temperature scan with the model's ground state and spin waves (4 spins and 1,222 couplings per cell, supercells of some thousands of spins): 4.9 min on 2 vCPUs (AMD EPYC).", "Together these used 5.6 vCPU-hours."]}}